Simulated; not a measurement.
{"formula": "BiFe2GaO6", "space_group": "C2/c", "property": "relaxed structure and formation energy", "method": {"name": "r²SCAN+U (U = 2.5 eV on Fe)", "program": "dft", "known_error": "On oxides and halides with a U in our tests, it missed measured formation enthalpies by 0.03 eV per atom and volumes by 1% on average. Its competing phases and elements may have used any of our builds. Put on one zero, their energies agreed within 0.13 meV per atom in nine of ten, but about one magnetic run in fifty ended in another state."}, "notes": ["A learned potential took the relaxation's first steps, and DFT finished it. No distortion of lower symmetry was looked for, except any that an order of spins or orbitals brings, so the crystal may be unstable against one.", "The values with spin–orbit coupling rest on a further run, with no atom moved and the spins started along c. All the others leave it out. In our tests on four compounds of Pb, formation energies lay 0.12 eV per atom below measured enthalpies on average without the coupling, and 0.03 below with it.", "The hull is built from a list of measured and predicted phases of these elements, in the same method. Most of those were relaxed by a learned potential and then loosely by DFT, which in a few left the potential's cell as it was.", "The energies of the metals with a U, and of O₂, F₂ and Cl₂, each have a shift that is fitted to measured formation enthalpies.", "A label such as O1 counts that element's sites, in the structure's order.", "Our list of phases has no other structure of this formula, so none was compared.", "In our tests on oxides, the gap in r²SCAN with a U missed measured ones by 0.5 eV on average, and was about as often too wide as too narrow.", "With spin–orbit coupling a gap in r²SCAN+U is usually too narrow, so it needn't be nearer the real one than the gap without.", "r²SCAN+U can choose the wrong magnetic order, or give one to a crystal that really has none."], "values": {"formation_energy_eV_per_atom": -1.628, "energy_above_hull_meV_per_atom": 119, "band_gap_eV": 2.51, "gap_is_direct": false, "least_direct_gap_eV": 2.58, "density_g_per_cm3": 5.87, "volume_Å3_per_atom": 13.76, "magnetic_order": "antiferromagnetic", "kind_of_order_is_decided_in_this_method": true, "net_moment_μB_per_formula_unit": 0.0, "formation_energy_with_spin_orbit_eV_per_atom": -1.577, "band_gap_with_spin_orbit_eV": 2.2, "dimensions_of_bonding": 3, "is_polar": false, "nearest_neighbours_Å": {"Ga–O": 1.81, "Fe–O": 1.9, "Bi–O": 2.35}, "neighbours": {"Bi": "6 O (2 at 2.35, 2 at 2.41 and 2 at 2.48 Å)", "Fe": "5 O at 1.90 to 2.10 Å [FeO₅ trigonal bipyramid]", "Ga": "4 O (2 at 1.81 and 2 at 1.90 Å) [GaO₄, with angles of 91, 96, 114 and 137°]", "O1": "1 Ga at 1.81 Å, 1 Fe at 1.91 Å (Ga–O–Fe 130°) and 1 Bi at 2.48 Å", "O2": "3 Fe (2 at 1.90 and 1 at 2.10 Å)", "O3": "1 Ga at 1.90 Å, 1 Fe at 2.00 Å (Ga–O–Fe 121°) and 2 Bi at 2.35 and 2.41 Å"}, "shortest_distances_of_other_pairs_Å": {"Fe–Fe": 2.93, "Bi–Ga": 3.25, "Fe–Ga": 3.38, "Bi–Fe": 3.69, "Bi–Bi": 3.8}, "lowest_mixture_of_other_formulas": [{"formula": "Fe2O3", "space_group": "R-3c", "share_of_atoms": 0.5, "formation_energy_eV_per_atom": -1.703, "structure_is_from": "the Materials Project"}, {"formula": "Bi2Ga4O9", "space_group": "Pbam", "share_of_atoms": 0.375, "formation_energy_eV_per_atom": -1.929, "structure_is_from": "the Materials Project"}, {"formula": "Bi2O3", "space_group": "P2_1/c", "share_of_atoms": 0.125, "formation_energy_eV_per_atom": -1.373, "structure_is_from": "the Materials Project"}], "energy_above_that_mixture_meV_per_atom": 119}, "structure": {"cell": {"a": 9.074, "b": 10.951, "c": 6.173, "beta": 116.18}, "sites": [["Bi", "4e", 0, 0.1012, 0.25], ["Fe", "8f", 0.1311, 0.4211, 0.1665], ["Ga", "4e", 0, 0.804, 0.25], ["O", "8f", 0.1005, 0.2566, 0.0542], ["O", "8f", 0.1236, 0.4449, 0.4671], ["O", "8f", 0.1234, 0.0743, 0.6819]], "relaxed_in": "r²SCAN+U (U = 2.5 eV on Fe)", "before_relaxation": {"source": "a calculated one from the Alexandria database", "space_group": "C2/c", "cell": {"a": 9.133, "b": 11.145, "c": 6.233, "beta": 116.26}, "sites": [["Bi", "4e", 0, 0.1003, 0.25], ["Fe", "8f", 0.1284, 0.4196, 0.1643], ["Ga", "4e", 0, 0.8049, 0.25], ["O", "8f", 0.0995, 0.2553, 0.0553], ["O", "8f", 0.1231, 0.4424, 0.4715], ["O", "8f", 0.1251, 0.0745, 0.6825]]}}, "notes_on_the_results": {"notes": ["Through its 6 O, Bi shares edges with 2 Bi and 3 Ga, and corners with 6 Fe. Through its 5 O, Fe shares edges with 2 Fe, and corners with 3 Bi, 2 Fe (Fe–O–Fe 137°) and 2 Ga. Through its 4 O, Ga shares edges with 3 Bi, and corners with 4 Fe.", "The formation energy is relative to rhombohedral Bi, Fe's fitted energy, α-Ga and O₂'s fitted energy.", "Occupations of the d shells' natural orbitals, out of 1 for each spin, with U = 2.5 eV on Fe: Fe, majority 1.00 × 2, 0.99 × 3 and minority 0.26, 0.21, 0.20, 0.09 × 2.", "The least direct gap lies at the zone-boundary point k = (0.5, 0.5, 0). Here k is in the reciprocal axes of the conventional cell."]}, "run_times": {"relaxation_and_ground_state": ["The learned potential PET-OMat, first guess at the structure, which DFT may not use (20 atoms): 16 s on 4 vCPUs (AMD EPYC).", "r²SCAN+U single point, 8 runs (20 atoms): from 13 s (36 k-points, light settings) to 31 s (36 k-points, spin-polarised) on 4 vCPUs (AMD EPYC), summing to 2.9 min.", "r²SCAN+U single point, 9 runs (spin-polarised): from 7 s (20 atoms, 36 k-points, light settings) to 23 s (20 atoms, 144 k-points) on 16 vCPUs (AMD EPYC), summing to 2.0 min.", "r²SCAN+U relaxation, 2 runs (20 atoms, 36 k-points, spin-polarised, 7 steps): 19 s each on 16 vCPUs (AMD EPYC).", "r²SCAN+U single point with band energies, 3 runs (20 atoms, spin-polarised): from 10 s (24 k-points, bands at 16 k-points) to 35 s (144 k-points, bands at 102 k-points) on 16 vCPUs (AMD EPYC), summing to 68 s.", "r²SCAN+U+SOC single point with band energies, 2 runs (20 atoms, 24 k-points): 24 s (with a search for the band edges over many further k-points) and 25 s (bands at 16 k-points) on 16 vCPUs (AMD EPYC).", "Together these used 86 vCPU-minutes."]}}